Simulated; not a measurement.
{"formula": "PtCuIn", "space_group": "P4/nmm", "property": "optical response and colour of a metal", "method": {"name": "r²SCAN", "program": "dft", "known_error": "In our tests on 21 metals, its reflectance near 633 nm missed the measured one by 4 percentage points in the median, but by 19 to 28 in copper, TiN and AuAl₂, and in an earlier test by 38 in VN."}, "notes": ["The spectrum is that of independent particles, without local fields or spin–orbit coupling. The free electrons' damping isn't calculated, but taken as 0.1 eV. The transitions between bands are smeared by 0.1 eV, and their lifetimes, which would smooth peaks and dips, are left out.", "A reflectance is a flat surface's at normal incidence, and the colour is that of its mirror reflection in daylight. They and ε are means over polarisations. The film is free-standing and has that mean ε, and the sunlight is AM1.5G. The sphere is far smaller than the wavelength, and a value for a range is a mean over photon energy.", "r²SCAN puts the filled d bands of Cu too high, so any transitions from them begin too low, in a true metal by some tenths of an eV.", "The lowest plasmon is taken as the first energy at which ε₁ rises through zero with an ε₂ under 2, or under 5 if that zero is sharp. The strongest peak of energy loss can lie far higher. Over 8 eV ε₁ often grazes zero, so the plasmon can be many eV wide, and another zero could have counted. Its energy hasn't been tested against measurement."], "values": {"unscreened_plasma_energy_of_free_electrons_eV": 6.83, "least_unscreened_plasma_energy_over_polarisations_eV": 6.35, "polarisation_of_plasmon_and_onset": "across c", "lowest_plasmon_eV": 12.63, "interband_onset_eV": null, "reflectance_percent": {"450 nm": 54, "550 nm": 65, "633 nm": 74, "650 nm": 76}, "permittivity_at_633_nm": {"ε1": -13, "ε2": 9.4}, "interband_ε2": {"0.5 eV": 139, "0.75 eV": 75, "1 eV": 36, "1.25 eV": 18, "1.5 eV": 11, "2 eV": 8.9, "3 eV": 8.9, "5 eV": 6.4}, "plasmonic_quality_−ε1/ε2_at_633_nm": 1.3, "colour_CIELAB": {"L*": 85, "a*": 1, "b*": 10, "C*": 10}, "sunlight_absorbed_by_an_opaque_piece_percent": 23, "daylight_through_a_10_nm_film_percent": 36, "width_of_hyperbolic_range_eV": 0.0, "absorption_of_a_small_sphere_in_water_um2_per_um3": {"400 to 700 nm": 24, "700 to 1350 nm": 2.0}, "mean_interband_ε2_from_800_to_2500_nm": 48}, "structure": {"origin_choice": 2, "cell": {"a": 3.861, "c": 6.735}, "sites": [["Pt", "2c", 0.25, 0.25, 0.2586], ["Cu", "2a", 0.75, 0.25, 0], ["In", "2c", 0.25, 0.25, 0.6673]], "relaxed_in": "r²SCAN", "starting_structure": "a calculated one from the Alexandria database"}, "ground_state": {"method": "r²SCAN", "program": "dft", "energy_above_hull_meV_per_atom": 89, "magnetic_order": "none"}, "notes_on_the_results": {"notes": ["The free electrons' plasma energy is 6.83 eV (7.1 across c and 6.3 along c). The plasmon is given for light polarised across c, where the crystal conducts best. That polarisation's ε₁ first rises through zero at 8.95 eV, but with an ε₂ of 2.4 that is too damped to count as a plasmon. With such a loss a zero counts only if its width is under a fifth of its energy, and this one's width is 6.37 eV. The lowest zero that is sharp, or has little loss, is the plasmon at 12.63 eV.", "For light polarised across c, the ε₂ of the transitions between bands is already over 1 at 0.3 eV, the lowest energy that is looked at, so no onset is given. A clear window, in which it stays under 1 just above the plasmon, is looked for only where the plasmon lies under 5 eV.", "At 633 nm, depending on the polarisation, it reflects 77% across c and 67% along c, a contrast of 10 points.", "The absorption of a small sphere of it in water has no strong, clear peak between 0.5 and 5 eV, but rises to 75 μm² per μm³ by 5 eV. The sphere's plasmon needs ε₁ near −3.5 and a small ε₂."]}, "run_times": {"this_property": ["r²SCAN single point with independent-particle optics (6 atoms, 576 k-points, 95 bands, k·p interpolation between the k-points): 73 s on 4 vCPUs (AMD EPYC)."]}}